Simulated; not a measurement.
{"defect": "a vacancy of O", "passivant": "S", "place": "0.1 Å into the amorphous SiO₂ from interface 1, the upper (001) face of Si under SiO₂", "stack": "HfO₂/SiO₂ on Si(001)", "series": ["the passivants of one O vacancy (at O99, a vacancy of O) in a stack of HfO₂/SiO₂ on Si(001), by the passivant", "S, at the vacancy that O99 leaves in a stack of HfO₂/SiO₂ on Si(001), and in stacks of the same bonding, by the channel's share of Ge"], "model": "The clean cell has 289 atoms and is 10.9 × 10.9 Å in the plane. It repeats 16 Å of Si, 6 Å of amorphous SiO₂, 10 Å of amorphous HfO₂ and 6 Å of amorphous SiO₂, with no vacuum. The cell is a periodic stack of 16 Å of Si(001), at its own r²SCAN lattice in the plane, and 10 Å of amorphous HfO₂, of about 9.5 g/cm³, with 6 Å of amorphous SiO₂ between them on each side. The channel's two faces have 24 Si–O and 4 Si–H bonds, and 2 Si–Si between their own atoms. The film has just enough oxygen to close every shell. The learned potentials NEP89 and PET-MAD melted the film and cooled it over about 160 ps, with restraints that kept the faces' chosen bonds, the layers and a small dipole, and kept it from crystallising. It was chosen from several such quenches for a clean gap and a weak field in the channel, in r²SCAN. r²SCAN made and undid 24 defects in it, to let it settle, and relaxed its atoms and its period. A real interface has many local structures, and this is only one model.", "method": "Plane-wave PAW DFT in our DFT code, with waves that fade out about a cutoff of 510 eV and end at 561, the one k-point (¼, ¼, ¼) and 0.01 eV of Gaussian smearing. The meta-GGA r²SCAN and the screened hybrid HSE06 each relaxed all the atoms, at a fixed lattice. The learned potential PET-MAD, which knows no charge, relaxed 48 starts of the bare defect and 48 with the passivant, and proposed their forms. Rough neutral single points, and then the relaxed states' orbitals, suggested which charges could be stable with the Fermi level between about -1.6 and 2.7 eV on HSE06's scale below. No charge past ±4 was tried, nor past ±2 in a cell that differs from the clean one only by an O atom or an added H. r²SCAN relaxed the likeliest forms, and any that were built by rule, with the charge +2, 0, −1 or −2 when bare and +2, +1, 0, −1 or −2 with the passivant. In each charge that the bare defect or the passivated one held, it also relaxed any new form among the lowest two that another learned potential found from those forms and 32 or more distortions. For the bare and the passivated defect that search had two rounds, whose starts and forms are counted together, repeats included. The second had more and other distortions, and handed up to twice as many forms to r²SCAN. HSE06 relaxed the lowest of them, and further starts. Each charge's lowest state was then solved again with a free spin and a search for lower electronic states. A charge counts only if it stays at the defect, and its periodic images are removed by this study's own solution of Komsa and Pasquarello's model for layered dielectrics. The single points are only of the charges that HSE06 holds. So small a cell can't show a shallow level. A layer's band edges are calculated apart, in the same functional on a k-mesh, and lined up by the potential at its inner atoms. They are the bulk material's, and lack a thin layer's confinement, though a monolayer's are those of the lone sheet. A crystal's have r²SCAN's shift from spin–orbit coupling, which nothing else has, and a glass's lie in the tails of its bands. No energy has vibrations or temperature.", "known_errors": "Against 10 measured activation energies of H₂'s reaction with dangling bonds and of the H's loss, with zero-point terms, HSE06 was 0.35 eV off on average (16% of their size). That missed our marks, but beat predicting no change between like cases. The others' mean misses were: HISS 0.36 eV (17%), r²SCAN 0.39 eV (18%). At the Si and Ge of a channel, its barriers counted from H₂ in the gas were on average 0.33 eV too low (21%), and its energies to free an H atom 0.48 eV too high (18%). Some of the measured barriers count from H₂ dissolved in the oxide, which could move that first error by 0.1 eV (6%) either way. Those are all in Si, SiGe, SiC or SiO₂, and no other material's, passivant's or step's energy was checked. r²SCAN's anharmonic X–H stretches were on average 2.6% from 12 measured ones, some of them on free surfaces. That failed our check, as it did no better between like cases than predicting no change. Against 10 measured levels of dangling bonds at Si and SiC under SiO₂, HSE06 was 0.58 eV off on average (28% of the gap). That failed our check, as it did no better between like cases than predicting no change. On Si its +1/0 levels were on average 0.31 eV too low (28%), and its 0/−1 levels 0.13 eV too high (12%). On SiC those of a C adatom over a second-layer C, which may not be the measured centre, were 2.01 eV too high (62%). Against 46 measured levels of main-group defects in bulk crystals, placed in the middle of such stacks' channels, HSE06 gave a value for 43, and was 0.13 eV off on average (7% of the gap). That missed our marks, but beat predicting no change between like cases. Against 24 measured levels of transition metals placed likewise, HSE06 was 0.18 eV off on average (13% of the gap). That passed our check. Against 9 measured levels in insulators, which are less surely assigned, HSE06 gave a value for 7, and was 0.54 eV off on average (8% of the insulator's calculated gap), mostly too low. That missed our marks, but beat predicting no change between like cases. Against 36 measured valence offsets at insulators, HSE06 was 0.73 eV off on average (36% of their size), mostly too low. That missed our marks, but beat predicting no change between like cases. HSE06's isotropic hyperfine couplings were a median of 22% from 9 measured ones. That missed our marks, but beat predicting no change between like cases. This stack's HSE06 barrier for holes from Si into amorphous SiO₂, as a mean over its interfaces, is 0.61 eV (14%) under the median of 4 laboratories' measurements. This stack's HSE06 barrier for holes from amorphous HfO₂ into amorphous SiO₂, as a mean over its interfaces, is 0.54 eV (53%) under the median of 2 laboratories' measurements. This stack's HSE06 barrier for electrons from the valence edge of Si into amorphous SiO₂, as a mean over its interfaces, is 0.63 eV (15%) under the median of 2 laboratories' measurements. A 4×4 k-mesh moved r²SCAN's formation energies of seven defects by up to 0.03 eV (about 1%) in a stack on Si that is 12 Å wide, and a Si vacancy's by 0.18 eV (about 5%) in one of 11 Å. The search for forms had one round unless the method says two, and it can miss a lower one, above all in a glass. After one round, a harder search put some charge over 0.1 eV lower in r²SCAN in 18 of 70 random defects, by 0.55 eV on average (19% of those formation energies) and up to 1.3. After two, a third round did so in 8 of 50 others, by 0.47 eV on average (23% of those formation energies) and up to 1.0. A state with fewer than two unpaired electrons had our DFT code's light search for lower electronic states, and its standard one lowered none of 180 such states. In 139 defects, VASP's r²SCAN levels on the same structures differed by 0.02 eV on average (0.8% of the first layer's HSE06 gap). In 73 cases drawn at random, a wider search from another seed found a passivated form over 0.1 eV lower in r²SCAN for 21, by up to 3.44 eV (74% of its binding energy). In 69 cases, VASP's r²SCAN binding energy on the same structures differed by 0.03 eV on average (0.5%).", "notes": ["In HSE06's charge +2 and +1 the passivated vacancy has moved or spread, by the test that the bare one has. Such a charge's energies and levels include that rearrangement.", "At a level outside the gap of Si, one of the two charges would in time give its carrier to those bands. It stays at the defect here, since this thin cell's gap is wider or its own atoms hold it.", "Bare: In r²SCAN the search found a lower electronic state for charge −2, whose energy is given without a relaxation of its own.", "Bare: The defect may have further levels in its own layer's wider gap, since a charge whose orbital lies in the bands of Si can't be kept on it here.", "With the passivant: In HSE06 these atoms have left their sites in the clean stack, by up to 2.8 Å: in charge +2 and +1, O107; in charge 0, S290. The energies and levels of such a charge include that rearrangement."], "conventions": "Edges, levels and orbitals count from each functional's own valence edge of Si, where that layer comes nearest to the bare defect. A built-in field makes that edge vary with depth, which moves any energy that changes the charge. A binding energy is what it takes to remove the passivant, and a reaction energy is negative where passivation gives energy off. A solid element has its r²SCAN structure, a dense k-mesh, and no spin unless it's Cr, Mn, Fe, Co or Ni. An energy at an edge or at mid-gap has the Fermi level there in Si, and each defect in its lowest held charge. Atoms keep their numbers in the clean stack, added ones follow those, and z runs across the layers. Each near atom is at its periodic image nearest the defect, so a bond may cross the cell's edge. An IAO charge is an atom's charge in our DFT code's intrinsic atomic orbitals.", "band_edges_eV": {"HSE06": {"Si": {"valence": 0.0}, "amorphous SiO₂": {"valence": -3.95, "conduction": 3.52}, "amorphous HfO₂": {"valence": -3.2, "conduction": 2.36}}, "HISS": {"Si": {"valence": 0.0, "conduction": 1.41}, "amorphous SiO₂": {"valence": -4.44, "conduction": 4.1}, "amorphous HfO₂": {"valence": -3.63, "conduction": 2.73}}, "TASK": {"Si": {"valence": 0.0, "conduction": 1.0}, "amorphous SiO₂": {"valence": -3.72, "conduction": 4.77}, "amorphous HfO₂": {"valence": -2.93, "conduction": 2.39}}, "r²SCAN": {"Si": {"valence": 0.0, "conduction": 0.76}, "amorphous SiO₂": {"valence": -3.35, "conduction": 3.01}, "amorphous HfO₂": {"valence": -2.68, "conduction": 1.77}}, "G₀W₀ from HSE06, in the bulk crystal, on HSE06's scale, with no like correction to the defect's levels": {"known_error": "G₀W₀'s edges aren't shown to be better than the hybrids'. It has no vertex terms or vibrations, its gap of Si is 1.41 eV, or 26% over the 1.12 measured at room temperature, and a start from r²SCAN made seven crystals' gaps 6 to 15% narrower.", "Si": {"valence": -0.55, "conduction": 0.86}}}, "binding_energy_eV": {"against a free S atom": {"with both in charge 0": {"HSE06": 3.71, "HISS": 3.77, "r²SCAN": 3.89}, "at the valence edge": {"HSE06": 3.71, "HISS": 3.77, "r²SCAN": 3.89}, "at mid-gap": {"HSE06": 3.71, "HISS": 3.77, "r²SCAN": 3.89}, "at the conduction edge": {"HSE06": 3.71, "HISS": 3.77, "r²SCAN": 3.89}}}, "reaction_energy_at_mid-gap_eV": {"exchanging atoms with orthorhombic S₈": {"HSE06": -0.86, "r²SCAN": -0.94}, "from H₂S, giving off H₂": {"HSE06": -0.44, "HISS": -0.59, "r²SCAN": -0.66}}, "effect on the gap of Si": {"bare, it is neutral across the gap; with the passivant, it is neutral across the gap": ["HSE06", "HISS", "TASK", "r²SCAN"]}, "lowest_held_charges_as_the_Fermi_level_rises_through_that_gap": {"bare": {"HSE06": ["0"], "HISS": ["0"], "TASK": ["0"], "r²SCAN": ["0"]}, "passivated": {"HSE06": ["0"], "HISS": ["0"], "TASK": ["0"], "r²SCAN": ["0"]}}, "charge_transition_levels_eV": {"bare": {"0/−1, which are never the lowest together in HSE06": {"HSE06": 3.13, "HISS": 3.49, "TASK": 3.34}, "0/−2": {"HSE06": 2.32, "HISS": 2.69, "TASK": 2.38, "r²SCAN": 1.96}, "−1/−2, which are never the lowest together in HSE06": {"HSE06": 1.5, "HISS": 1.89, "TASK": 1.41}}, "passivated": {"+2/+1, which are never the lowest together in HSE06": {"TASK": -0.03, "r²SCAN": 0.04}, "+1/0, which are never the lowest together in HSE06": {"HSE06": -2.49, "HISS": -2.5, "TASK": -2.56, "r²SCAN": -2.63}}}, "agreement_of_the_functionals": {"spread_of_the_binding_energy_at_mid-gap": "0.18 eV, or 5% of HSE06's binding energy", "all_give_the_reaction_with_the_elements_one_sign": true}, "bare_at_mid-gap_in_HSE06": [{"charge": "0", "net_spin_moment_mu_B": 0, "atoms": [{"atom": "Si96", "bonds_angstrom": {"O107": 1.678, "Si88": 2.386, "Si87": 2.438, "Si95": 2.489}, "bond_angles_degrees": [97.6, 102.7, 105.7, 110.9, 114.8, 123.1], "iao_charge": 0.56}, {"atom": "Si95", "bonds_angstrom": {"O106": 1.649, "Si84": 2.371, "Si85": 2.403, "Si96": 2.489}, "bond_angles_degrees": [103.1, 103.6, 108.7, 110.1, 112.8, 118.6], "iao_charge": 0.56}], "distances_across_the_defect_angstrom": {"Si96–Si95": 2.49}, "new_bonds_angstrom": {"Si95–Si96": 2.49}, "largest_move_of_a_host_atom_angstrom": {"beyond": 0.12}, "included_correction_for_periodic_images_eV": 0.0}], "passivated_in_HSE06": [{"charge": "+2", "net_spin_moment_mu_B": 0, "atoms": [{"atom": "S290", "bonds_angstrom": {"Si96": 2.041, "Si95": 2.232}, "bond_angles_degrees": [99.5], "iao_charge": -0.35}, {"atom": "Si88", "bonds_angstrom": {"O107": 1.694, "Si91": 2.319, "Si75": 2.322, "Si80": 2.371}, "bond_angles_degrees": [100.7, 102.7, 107.4, 112.8, 113.8, 119.7], "iao_charge": 0.46, "iao_charge_in_the_clean_stack": -0.16}, {"atom": "Si96", "bonds_angstrom": {"O107": 1.584, "S290": 2.041, "Si87": 2.242}, "bond_angles_degrees": [114.2, 121.3, 124.3], "iao_charge": 1.01}, {"atom": "O107", "bonds_angstrom": {"Si96": 1.584, "Si88": 1.694}, "bond_angles_degrees": [130.2], "iao_charge": -0.86, "iao_charge_in_the_clean_stack": -0.9}, {"atom": "Si175", "bonds_angstrom": {"O205": 1.605, "O242": 1.615, "O129": 1.636, "O221": 1.767}, "bond_angles_degrees": [85.9, 104.0, 107.8, 110.8, 121.4, 126.3], "iao_charge": 1.84, "iao_charge_in_the_clean_stack": 1.84}, {"atom": "Hf253", "bonds_angstrom": {"O197": 1.981, "O195": 2.055, "O121": 2.066, "O179": 2.069, "O231": 2.087, "O244": 2.581}, "iao_charge": 1.57, "iao_charge_in_the_clean_stack": 1.57}, {"atom": "O259", "bonds_angstrom": {"Si189": 1.636, "Hf260": 1.96}, "bond_angles_degrees": [177.0], "iao_charge": -0.83, "iao_charge_in_the_clean_stack": -0.85}], "new_bonds_angstrom": {"Si88–O107": 1.69, "Si95–S290": 2.23, "Si96–S290": 2.04, "Si175–O221": 1.77, "O244–Hf253": 2.58}, "broken_bonds_angstrom": {"Si88–Si96": 2.97, "O107–Si175": 4.32, "Hf253–O259": 3.24}, "largest_move_of_a_host_atom_angstrom": {"within 5 Å": 2.09, "beyond": 0.77}, "localised_orbitals": [{"eV": 0.84, "spin": "both", "filling": 0.0, "share_on_the_near_atoms": 0.66, "largest_shares": {"Si96": 0.37, "S290": 0.07, "Si79": 0.06}}], "included_correction_for_periodic_images_eV": -0.1}, {"charge": "+1", "net_spin_moment_mu_B": 1, "atoms": [{"atom": "S290", "bonds_angstrom": {"Si96": 2.115, "Si95": 2.167}, "bond_angles_degrees": [112.9], "iao_charge": -0.41}, {"atom": "Si96", "bonds_angstrom": {"O107": 1.621, "S290": 2.115, "Si87": 2.297}, "bond_angles_degrees": [109.9, 111.9, 113.4], "iao_charge": 0.67}, {"atom": "Si88", "bonds_angstrom": {"O107": 1.65, "Si91": 2.32, "Si75": 2.33, "Si80": 2.373}, "bond_angles_degrees": [101.9, 102.0, 106.0, 111.3, 118.0, 118.4], "iao_charge": 0.51, "iao_charge_in_the_clean_stack": -0.16}, {"atom": "O107", "bonds_angstrom": {"Si96": 1.621, "Si88": 1.65}, "bond_angles_degrees": [144.3], "iao_charge": -0.89, "iao_charge_in_the_clean_stack": -0.9}, {"atom": "Si175", "bonds_angstrom": {"O205": 1.602, "O242": 1.618, "O129": 1.63, "O221": 1.779}, "bond_angles_degrees": [85.8, 102.8, 108.6, 110.8, 121.8, 126.3], "iao_charge": 1.83, "iao_charge_in_the_clean_stack": 1.84}, {"atom": "Hf253", "bonds_angstrom": {"O197": 1.979, "O195": 2.053, "O121": 2.06, "O179": 2.069, "O231": 2.083, "O244": 2.618}, "iao_charge": 1.57, "iao_charge_in_the_clean_stack": 1.57}, {"atom": "O259", "bonds_angstrom": {"Si189": 1.638, "Hf260": 1.959}, "bond_angles_degrees": [179.1], "iao_charge": -0.83, "iao_charge_in_the_clean_stack": -0.85}], "new_bonds_angstrom": {"Si88–O107": 1.65, "Si95–S290": 2.17, "Si96–S290": 2.11, "Si175–O221": 1.78, "O244–Hf253": 2.62}, "broken_bonds_angstrom": {"Si88–Si96": 3.11, "O107–Si175": 4.19, "Hf253–O259": 3.2}, "largest_move_of_a_host_atom_angstrom": {"within 5 Å": 2.03, "beyond": 0.77}, "hirshfeld_spins": {"Si96": 0.58, "Si87": 0.09}, "hyperfine_couplings_MHz": [{"atom": "Si96", "isotope": "Si-29", "isotropic": -553.6, "principal_values": [-684.2, -490.2, -486.2]}, {"atom": "Si87", "isotope": "Si-29", "isotropic": -64.3, "principal_values": [-86.5, -54.5, -51.7]}, {"atom": "Si95", "isotope": "Si-29", "isotropic": -50.7, "principal_values": [-60.4, -46.2, -45.6]}, {"atom": "O107", "isotope": "O-17", "isotropic": -41.1, "principal_values": [-54.8, -35.0, -33.6]}], "included_correction_for_periodic_images_eV": -0.12}, {"charge": "0", "net_spin_moment_mu_B": 0, "atoms": [{"atom": "S290", "bonds_angstrom": {"Si96": 2.104, "Si87": 2.144}, "bond_angles_degrees": [102.4], "iao_charge": -0.37}, {"atom": "Si87", "bonds_angstrom": {"S290": 2.144, "Si93": 2.345, "Si79": 2.359, "Si78": 2.367}, "bond_angles_degrees": [92.0, 98.3, 103.5, 108.8, 127.0, 129.4], "iao_charge": 0.19, "iao_charge_in_the_clean_stack": -0.07}, {"atom": "Si96", "bonds_angstrom": {"O107": 1.643, "S290": 2.104, "Si88": 2.38, "Si95": 2.469}, "bond_angles_degrees": [98.2, 106.5, 109.2, 111.2, 114.2, 117.7], "iao_charge": 0.74}], "new_bonds_angstrom": {"Si87–S290": 2.14, "Si95–Si96": 2.47, "Si96–S290": 2.1}, "broken_bonds_angstrom": {"Si87–Si96": 3.31}, "largest_move_of_a_host_atom_angstrom": {"within 5 Å": 0.92, "beyond": 0.49}, "included_correction_for_periodic_images_eV": 0.0, "near_atoms_angstrom": {"S290": [0.0, 0.0, 0.0], "Si96": [0.27, -2.09, -0.04], "Si87": [-1.1, 0.36, -1.8], "O107": [0.89, -2.27, 1.47], "H104": [-2.54, 1.59, 0.75], "Si93": [-2.96, 1.15, -0.61], "Si78": [0.43, 1.56, -3.16], "O100": [3.34, 0.87, 0.84], "Si88": [1.77, -2.65, -1.8], "O105": [0.44, 3.58, 0.8], "Si86": [1.91, 2.81, -1.84], "Si95": [-1.74, -3.49, -0.36], "Si89": [3.56, 1.67, -0.57], "Si175": [2.03, -2.25, 2.61], "Si79": [-2.2, -1.24, -3.14], "O205": [3.23, -1.2, 2.36], "O289": [-0.25, 2.88, 3.28]}}], "higher_forms_with_the_passivant": {"charge 0": {"HSE06": [{"eV_higher": 0.13, "net_spin_moment_mu_B": 0, "new_bonds_angstrom": {"Si95–S290": 2.12, "Si96–S290": 2.11}}], "r²SCAN": [{"eV_higher": 0.1, "net_spin_moment_mu_B": 0, "new_bonds_angstrom": {"Si95–S290": 2.12, "Si96–S290": 2.11}}, {"eV_higher": 0.85, "net_spin_moment_mu_B": 0, "new_bonds_angstrom": {"Si85–O106": 1.64, "Si95–Si160": 2.38, "Si95–S290": 2.13, "Si96–S290": 2.14}, "broken_bonds_angstrom": {"Si85–Si95": 3.21, "O106–Si160": 3.14}}]}}, "charges_tried_and_not_held_with_the_passivant": {"r²SCAN": {"−1": "an electron lay in the stack's own empty states, wholly or in part", "−2": "an electron lay in the stack's own empty states, wholly or in part"}}, "run_times": ["r²SCAN relaxation in our DFT code, 13 runs (288 to 289 atoms): 105 to 1,275 s each on 16 vCPUs (AMD EPYC, Intel Xeon).", "search of the defect's forms with the learned potential PET-MAD, 4 runs (288 to 289 atoms): 299 to 561 s each on 16 vCPUs (AMD EPYC, Intel Xeon).", "r²SCAN single point with a search for lower states in our DFT code, 3 runs (288 to 289 atoms): 184 to 1,424 s each on 32 vCPUs (AMD EPYC).", "r²SCAN rough single points on the proposed forms in our DFT code, 7 runs (288 to 289 atoms): 85 to 254 s each on 16 vCPUs (AMD EPYC, Intel Xeon, Intel Xeon 6975P-C).", "relaxations with a learned potential, and not DFT, 8 runs (288 to 289 atoms): 5 to 17 s each on one shared H100.", "HSE06 relaxation in our DFT code (289 atoms): 481 s on 32 vCPUs (AMD EPYC).", "HSE06 single point with a search for lower states in our DFT code, 4 runs (289 atoms): 69 to 77 s each on one H100.", "HSE06 relaxation in our DFT code, 3 runs (288 atoms): 22 to 53 s each on one H200.", "HSE06 single point with a search for lower states in our DFT code, 3 runs (288 atoms): 65 to 72 s each on one H200.", "HISS single point with a search for lower states in our DFT code, 4 runs (288 to 289 atoms): 81 to 100 s each on one H200.", "TASK single point with a search for lower states in our DFT code, 4 runs (288 to 289 atoms): 215 to 603 s each on 32 vCPUs (AMD EPYC, Intel Xeon).", "r²SCAN relaxation in our DFT code, 15 runs (289 atoms): 16 to 36 s each on one H100.", "r²SCAN single point with a search for lower states in our DFT code, 4 runs (289 atoms): 20 to 24 s each on one H100.", "HSE06 relaxation in our DFT code, 4 runs (289 atoms): 24 to 50 s each on one H100.", "HISS single point with a search for lower states in our DFT code, 3 runs (289 atoms): 85 to 96 s each on one H100.", "TASK single point with a search for lower states in our DFT code, 3 runs (289 atoms): 20 to 33 s each on one H100."]}